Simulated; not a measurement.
{"formula": "LaPdAu", "space_group": "Cmcm", "property": "orbital make-up of the electronic states", "method": {"name": "r²SCAN, with Löwdin's projections of the states", "program": "our DFT code", "known_error": "In our tests on 61 crystals, our DFT code and VASP agreed within 0.05 eV on a centre and 1 point on a share nine times in ten, but another choice of orbitals often changes a share by 10 to 60% of itself, and typically moves a centre by 0.1 eV, or by 0.3 for an early metal's d and 0.7 for a metal's p."}, "notes": ["Our DFT code projects the states on free atoms' orbitals, made orthogonal by Löwdin's method, and our own script averages over energy, so counts and shares are approximate.", "A shell's centre is the mean energy of the middle 80% of its filled states, over all its element's atoms, and its marks are the means around their 10% and 90% points. Its count includes its share of the bonds, so a formally empty shell has one too.", "Energies are from the Fermi level, and states are counted down to −12 eV, or −17 for La 5d. A shell may have gaps between its marks, so its centre is a mean and needn't be a level. Weight in a distant band can pull a mark far out, and the centre too.", "Densities of states are of both spins, and are converged to about 5%, except beside narrow peaks and in dips. Those at the Fermi level are averaged over about 0.1 eV, so beside a steep edge they take in its tail.", "The rest of the states lies in shells that aren't named, such as most elements' outer s, or in no orbital, as between the atoms. Most metals' empty p shells aren't projected on, so their neighbours' counts and shares take in part of that weight.", "The d shell of La is wide enough to take in part of the neighbours' states, so its weight in the filled states and at the Fermi level can be too high.", "The f shell of La is empty in the free atom, so its count is mixed in from other states, and its weight in the filled states and at the Fermi level depends much on the projection.", "These states are calculated without spin–orbit coupling, which would split Au 5d."], "values": {"filled_shells": {"La 5d": {"electrons_per_atom": 2.1, "centre_eV": -2.65, "lower_mark_eV": -5.2, "upper_mark_eV": -0.4}, "La 4f": {"electrons_per_atom": 0.2, "centre_eV": -2.64, "lower_mark_eV": -4.8, "upper_mark_eV": -0.4}, "Pd 4d": {"electrons_per_atom": 9.3, "centre_eV": -3.11, "lower_mark_eV": -4.4, "upper_mark_eV": -1.9}, "Au 5d": {"electrons_per_atom": 9.6, "centre_eV": -4.38, "lower_mark_eV": -5.2, "upper_mark_eV": -3.1}}, "states_at_the_fermi_level_per_eV_per_atom": 0.43, "mean_states_per_eV_per_atom_in_ranges_from_the_fermi_level": {"−1.5 to 0 eV": 0.42, "−0.3 to 0 eV": 0.4, "0 to 0.3 eV": 0.46, "0 to 1.5 eV": 0.52}, "shares_at_the_fermi_level_percent": {"La 5d": 53, "Pd 4d": 8, "La 4f": 5, "Au 5d": 2, "the rest": 32}, "states_at_the_fermi_level_per_eV_per_atom_of_its_element": {"La 5d": 0.68, "La 4f": 0.065, "Pd 4d": 0.1, "Au 5d": 0.031}}, "structure": {"cell": {"a": 3.866, "b": 17.581, "c": 4.065}, "sites": [["La", "4c", 0, 0.1134, 0.25], ["Pd", "4c", 0, 0.4491, 0.25], ["Au", "4c", 0, 0.2907, 0.25]], "relaxed_in": "r²SCAN", "starting_structure": "a calculated one from the Alexandria database"}, "ground_state": {"method": "r²SCAN", "program": "our DFT code", "energy_above_hull_meV_per_atom": 40, "magnetic_order": "none"}, "notes_on_the_results": {"notes": ["Within 1.5 eV of the Fermi level the density of states, per eV and atom and averaged over about 0.1 eV, is highest (0.74) at −1.35 eV. Within 1.5 eV of the Fermi level it is lowest (0.30) at −0.85 eV.", "The remaining notes are on the crystal's structure and ground state.", "The crystal lies 40 meV per atom above another structure of this formula, one built by analogy with a form of LaPdAg, in space group P-62m."]}, "run_times": {"this_property": ["Our DFT code, r²SCAN single point with density of states (6 atoms, 900 k-points, 4,624-point k-mesh for the density of states): 30 s on 16 vCPUs (AMD EPYC)."]}}